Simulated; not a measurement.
{"formula": "RbTaH2Cl8", "space_group": "P-1", "property": "orbital make-up of the electronic states", "method": {"name": "r²SCAN+rVV10, with Löwdin's projections of the states", "program": "our DFT code", "known_error": "In our tests on 61 crystals, our DFT code and VASP agreed within 0.05 eV on a centre and 1 point on a share nine times in ten, but another choice of orbitals often changes a share by 10 to 60% of itself, and typically moves a centre by 0.1 eV, or by 0.3 for an early metal's d and 0.7 for a metal's p."}, "notes": ["Our DFT code projects the states on free atoms' orbitals, made orthogonal by Löwdin's method, and our own script averages over energy, so counts and shares are approximate.", "A shell's centre is the mean energy of the middle 80% of its filled states, over all its element's atoms, and its marks are the means around their 10% and 90% points. Its count includes its share of the bonds, so a formally empty shell has one too.", "Energies are from the valence-band top, and states are counted down to −12 eV, or −17 for Rb 4p, Ta 5d and Cl 3p. A shell may have gaps between its marks, so its centre is a mean and needn't be a level. Weight in a distant band can pull a mark far out, and the centre too.", "The shares of the highest filled and the lowest empty state are means over any states that are degenerate with them. Those within 0.3 eV can differ, since a flatter band nearby can outweigh that state.", "The rest of the states lies in shells that aren't named, such as most elements' outer s, or in no orbital, as between the atoms. Most metals' empty p shells aren't projected on, so their neighbours' counts and shares take in part of that weight.", "These states are calculated without spin–orbit coupling, which would split Rb 4p and Ta 5d.", "The remaining notes are on the crystal's structure and ground state.", "The gap of a halide in r²SCAN+rVV10 is typically 25 to 35% too narrow, by our tests."], "caution": "The crystal's structure or ground state is in some doubt; see the notes after the results.", "values": {"filled_shells": {"Rb 4p": {"electrons_per_atom": 6.0, "centre_eV": -8.59, "lower_mark_eV": -8.6, "upper_mark_eV": -8.6}, "Ta 5d": {"electrons_per_atom": 3.2, "centre_eV": null, "lower_mark_eV": null, "upper_mark_eV": -2.3}, "H 1s": {"electrons_per_atom": 0.4, "centre_eV": -4.91, "lower_mark_eV": -5.1, "upper_mark_eV": -4.4}, "Cl 3p": {"electrons_per_atom": 5.4, "centre_eV": -1.52, "lower_mark_eV": -3.8, "upper_mark_eV": -0.2}}, "shares_within_0.3_eV_of_the_valence_band_top_percent": {"Cl 3p": 99}, "shares_within_0.3_eV_of_the_conduction_band_bottom_percent": {"Ta 5d": 69, "Cl 3p": 26, "H 1s": 1, "the rest": 5}, "shares_of_the_highest_filled_state_percent": {"Cl 3p": 99}, "shares_of_the_lowest_empty_state_percent": {"Ta 5d": 70, "Cl 3p": 23, "H 1s": 1, "the rest": 6}}, "structure": {"cell": {"a": 6.18, "b": 6.574, "c": 8.081, "alpha": 75.19, "beta": 77.91, "gamma": 85.87}, "sites": [["Rb", "1a", 0, 0, 0], ["Ta", "1g", 0, 0.5, 0.5], ["H", "2i", 0.4294, 0.2902, 0.1895], ["Cl", "2i", 0.0563, 0.526, 0.7743], ["Cl", "2i", 0.1807, 0.8211, 0.3682], ["Cl", "2i", 0.3399, 0.3134, 0.4599], ["Cl", "2i", 0.4866, 0.2327, 0.043]], "relaxed_in": "r²SCAN+rVV10", "starting_structure": "a calculated one from the Alexandria database"}, "ground_state": {"method": "r²SCAN+rVV10", "program": "our DFT code", "energy_above_hull_meV_per_atom": 27, "magnetic_order": "none"}, "notes_on_the_results": {"notes": ["Part of Ta 5d lies far down, among the s bands, which pull its lower mark down to −12.1 eV, and can pull its centre too, which comes out at −3.60 eV, so neither is given as a value.", "The highest energy at which Rb 4p holds most of the states is −8.54 eV, and the next band begins 3.35 eV above that.", "The remaining notes are on the crystal's structure and ground state.", "The crystal's strongest bonds, judged by their lengths, formed layers before its relaxation, and now form a three-dimensional network."]}, "run_times": {"this_property": ["Our DFT code, r²SCAN+rVV10 single point with density of states (12 atoms, 4×4×4 k-mesh, 648-point k-mesh for the density of states): 48 s on 16 vCPUs (Intel Xeon)."]}}